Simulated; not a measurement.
{"material": "P6₃/mmc Mg(0001) on Pm-3m VTc(111)", "family": "joints between two conductors", "design": {"substrate": "VTc", "film": "Mg", "fit": 1}, "method": "One abrupt interface between two stoichiometric slabs in vacuum, at 0 K, with the film strained to the substrate. Indices are on the axes of each space group's standard setting. Each crystal was relaxed beforehand in r²SCAN+rVV10 in VASP. The learned potential PET-MAD ranked its faces and endings, and with D3 chose the arrangement, and but for magnetic metals and some other magnets set the film's thinning and inner displacements and each slab's far face, which DFT holds as they are. r²SCAN+rVV10 in our DFT code (PAW, 480 eV, dipole correction) relaxed up to 6 Å on each side of the interface, and the same atoms of each slab alone, for up to three pairs of endings. The values are those of the pair with the highest work of separation less the cost of its two cuts, which is the potential's less what the bare slabs gain in DFT.", "check_against_measurements": {"summary": "The works were compared with published values for 30 pairs. The 6 pairs of solid elements, whose values rest on estimated surface energies, were 0.27 J/m² off (root mean square), but the 24 of a metal on a carbide, nitride or boride, mostly measured as liquid drops and then raised by 28% (the median by which the solid metals' calculated surface energies exceed their liquids' measured surface tensions), were 1.3 J/m² too high on average, and their differences hardly beat predicting none (1.15 against 1.26 J/m²). The work functions of 41 faces, nearly all of elements, were 0.31 eV off, and 0.11 eV too low on average. Works between other compounds, and the distance, are unchecked. About a fifth of the library was added after this comparison: most of its magnets, ordered alloys and semimetals, every crystal of over 24 atoms, and those with Pr, Nd or a noble gas.", "properties": {"work of separation": {"bar": "missed, with an error in a change of 1.18 J/m², against a bar of 0.45 and 1.44 for predicting no change", "least_change_taken_as_resolved": "1.45 J/m²"}, "contact potential": {"bar": "missed, with an error in a change of 0.41 eV, against a bar of 0.30 and 0.82 for predicting no change", "least_change_taken_as_resolved": "0.45 eV"}}}, "warnings": ["Nothing tests how far the two crystals would react in time, or whether this interface could be grown. Other faces, endings or oxygen contents can give very different values."], "substrate": {"formula": "VTc", "space_group": "Pm-3m", "lattice_lengths_A": [3.003, 3.003, 3.003], "face": "(111)", "cells_in_the_ending": 1, "outer_planes_before_relaxing": "Tc, V at 0.9 Å, Tc at 1.7 Å, V at 2.6 Å", "on_the_relaxed_bare_face": "each element's outermost atom lies at a depth of 0.0 Å for Tc and 0.7 Å for V", "bare_work_function_eV": 4.17}, "film": {"formula": "Mg", "space_group": "P6_3/mmc", "lattice_lengths_A": [3.142, 3.142, 5.236], "face": "(0001)", "cells_in_the_ending": 1, "outer_planes_before_relaxing": "Mg, Mg at 2.6 Å", "note": "The lattice lengths are the unstrained crystal's, and the bare levels the strained film's.", "bare_work_function_eV": 3.88}, "fit": "7 cells of Mg(0001) on 4 of VTc(111), with [1-540] along [10-1], in 62.5 Å² and 91 atoms; the film is strained by +2.2% and +2.2% in the plane and −1.0% along its normal", "values": {"work_of_separation_J_per_m2": 2.91, "shortest_distance_across_A": 2.65, "contact_potential_eV": -0.29}, "standard_errors": {}, "definitions": {"work_of_separation_J_per_m2": "The energy to part the interface into two relaxed slabs, with the film still strained.", "shortest_distance_across_A": "The shortest distance between an atom of the substrate and one of the film.", "contact_potential_eV": "The film's work function less the substrate's, on the bare faces that join."}, "search": ["the learned potential PET-MAD, with D3's dispersion, relaxed 32 placings of 2 pairs of endings, and has a work of separation of 3.02 J/m² for this one", "VTc ends, before relaxing and in one cell of its face, in Tc, V at 0.9 Å, Tc at 1.7 Å, V at 2.6 Å", "Mg ends, before relaxing and in one cell of its face, in Mg, Mg at 2.6 Å"], "other_endings": ["in the same DFT with VTc ending in V, Tc at 0.9 Å, V at 1.7 Å, Tc at 2.6 Å, which ranks 0.39 J/m² behind: contact potential −0.12 eV and work of separation 2.50 J/m², with a bare work function of 4.00 eV for VTc and Mg–V nearest across (its joined cell's furthest atom, of Mg, moved 1.30 Å; less sure, for a rearranged joined cell)"], "bonding": "shortest distance across 2.65 Å (Mg–Tc, the film's atom first); contacts within 1.17 times their covalent radii and 0.7 Å of both atoms' shortest: Mg–Tc 30.4 per nm² at 2.65–3.14 Å, Mg–V 19.2 per nm² at 2.90–3.37 Å", "structure": {"cell_A": [[8.494, 0.0, 0.0], [-4.247, 7.356, 0.0], [0.0, 0.0, 38.4]], "symbols": "V Tc V Tc V Tc V Tc V Tc V Tc V Tc V Tc V Tc V Tc V Tc V Tc V Tc V Tc V Tc V Tc V Tc V Tc V Tc V Tc V Tc V Tc V Tc V Tc V Tc V Tc V Tc V Tc Mg Mg Mg Mg Mg Mg Mg Mg Mg Mg Mg Mg Mg Mg Mg Mg Mg Mg Mg Mg Mg Mg Mg Mg Mg Mg Mg Mg Mg Mg Mg Mg Mg Mg Mg", "substrate_atoms": 56, "positions_from_the_learned_potential_A": [[0.0, 2.45, 7.65], [2.12, 1.23, 8.39], [-4.25, 7.36, 9.09], [-0.0, 2.45, 10.01], [2.12, 1.23, 10.9], [4.25, 7.36, 11.73], [0.0, 2.45, 12.6], [2.12, 1.23, 13.45], [0.0, 0.01, 14.33], [0.0, 2.45, 15.17], [2.12, 1.23, 16.06], [0.01, 0.02, 16.89], [0.0, 2.46, 17.78], [2.32, 1.13, 18.46], [-2.12, 6.13, 7.65], [-0.0, 4.9, 8.39], [-2.12, 3.68, 9.09], [-2.12, 6.13, 10.01], [-0.0, 4.9, 10.9], [6.37, 3.68, 11.73], [-2.12, 6.13, 12.6], [-0.0, 4.9, 13.45], [-2.12, 3.68, 14.33], [-2.13, 6.12, 15.16], [-0.0, 4.9, 16.06], [-2.1, 3.67, 16.89], [-2.17, 6.11, 17.73], [-0.01, 5.12, 18.46], [4.25, 2.45, 7.65], [6.37, 1.23, 8.39], [0.0, 7.36, 9.09], [4.25, 2.45, 10.01], [6.37, 1.23, 10.9], [-0.0, 7.36, 11.73], [4.25, 2.45, 12.6], [6.37, 1.23, 13.45], [4.25, 0.0, 14.33], [4.25, 2.47, 15.16], [6.38, 1.23, 16.06], [4.25, 0.0, 16.78], [4.26, 2.51, 17.73], [6.19, 1.11, 18.46], [2.13, 6.13, 7.65], [4.25, 4.9, 8.39], [2.13, 3.68, 9.09], [2.12, 6.13, 10.01], [4.25, 4.9, 10.9], [2.12, 3.68, 11.73], [2.12, 6.13, 12.6], [4.25, 4.9, 13.45], [2.12, 3.68, 14.33], [2.14, 6.12, 15.16], [4.25, 4.9, 16.04], [2.11, 3.67, 16.89], [2.17, 6.1, 17.73], [4.25, 4.91, 18.47], [0.59, 0.7, 30.75], [-3.05, 6.3, 28.16], [0.59, 0.7, 25.57], [-3.06, 6.4, 23.18], [0.02, 0.29, 19.74], [6.66, 2.8, 30.75], [7.26, 1.04, 28.16], [6.65, 2.8, 25.57], [7.2, 1.06, 22.61], [-1.88, 3.52, 19.74], [1.8, 7.0, 30.75], [2.41, 5.25, 28.16], [1.8, 7.0, 25.57], [2.33, 5.2, 23.17], [1.55, 6.45, 20.52], [4.23, 4.9, 30.75], [4.83, 3.14, 28.16], [4.23, 4.9, 25.57], [4.91, 3.11, 23.18], [4.25, 4.91, 21.07], [3.62, 1.75, 30.75], [-0.02, 7.35, 28.16], [3.62, 1.75, 25.57], [-0.02, 7.35, 23.08], [4.26, 1.8, 20.52], [-1.23, 5.95, 30.75], [-0.63, 4.2, 28.16], [-1.23, 5.95, 25.57], [-0.6, 4.24, 22.65], [-1.57, 6.46, 20.52], [1.19, 3.85, 30.75], [1.8, 2.09, 28.16], [1.19, 3.85, 25.57], [1.82, 2.04, 22.6], [1.87, 3.56, 19.73]], "relaxed_positions_A": [[0.0, 2.45, 7.65], [2.12, 1.23, 8.39], [-4.25, 7.36, 9.09], [-0.0, 2.45, 10.01], [2.12, 1.23, 10.9], [4.25, 7.36, 11.73], [0.0, 2.45, 12.6], [2.11, 1.23, 13.49], [-0.01, 0.02, 14.35], [-0.02, 2.46, 15.21], [2.13, 1.22, 16.1], [-0.02, 0.04, 16.94], [-0.03, 2.47, 17.78], [2.4, 1.08, 18.55], [-2.12, 6.13, 7.65], [-0.0, 4.9, 8.39], [-2.12, 3.68, 9.09], [-2.12, 6.13, 10.01], [-0.0, 4.9, 10.9], [6.37, 3.68, 11.73], [-2.12, 6.13, 12.6], [-0.01, 4.91, 13.49], [-2.12, 3.67, 14.36], [-2.17, 6.12, 15.19], [-0.02, 4.94, 16.09], [-2.13, 3.68, 16.94], [-2.22, 6.11, 17.78], [-0.03, 5.25, 18.54], [4.25, 2.45, 7.65], [6.37, 1.23, 8.39], [0.0, 7.36, 9.09], [4.25, 2.45, 10.01], [6.37, 1.23, 10.9], [-0.0, 7.36, 11.73], [4.25, 2.45, 12.6], [6.36, 1.23, 13.49], [4.24, 0.0, 14.33], [4.23, 2.49, 15.18], [6.33, 1.22, 16.1], [4.22, 0.01, 16.76], [4.22, 2.54, 17.77], [6.07, 1.06, 18.55], [2.13, 6.13, 7.65], [4.25, 4.9, 8.39], [2.13, 3.68, 9.09], [2.12, 6.13, 10.01], [4.25, 4.9, 10.9], [2.12, 3.68, 11.73], [2.12, 6.13, 12.6], [4.23, 4.91, 13.47], [2.1, 3.67, 14.35], [2.13, 6.12, 15.19], [4.23, 4.91, 16.04], [2.08, 3.68, 16.94], [2.15, 6.11, 17.78], [4.23, 4.91, 18.55], [0.59, 0.69, 30.95], [-3.05, 6.29, 28.36], [0.59, 0.69, 25.77], [-3.04, 6.39, 23.38], [-0.0, 0.4, 19.82], [6.65, 2.8, 30.95], [7.26, 1.04, 28.36], [6.65, 2.8, 25.77], [7.22, 1.04, 22.84], [-1.82, 3.49, 19.83], [1.8, 7.0, 30.95], [2.41, 5.24, 28.36], [1.8, 7.0, 25.77], [2.36, 5.22, 23.37], [1.55, 6.44, 20.64], [4.23, 4.9, 30.95], [4.83, 3.14, 28.36], [4.23, 4.9, 25.77], [4.92, 3.13, 23.37], [4.23, 4.92, 21.2], [3.62, 1.74, 30.95], [-0.02, 7.34, 28.36], [3.62, 1.75, 25.77], [-0.01, 7.37, 23.28], [4.24, 1.84, 20.64], [-1.23, 5.95, 30.95], [-0.63, 4.19, 28.36], [-1.23, 5.95, 25.77], [-0.6, 4.26, 22.82], [-1.59, 6.47, 20.64], [1.19, 3.85, 30.95], [1.8, 2.09, 28.36], [1.19, 3.85, 25.77], [1.85, 2.08, 22.82], [1.74, 3.5, 19.83]], "largest_force_eV_per_A": 0.05}, "run_times": ["structure search with the learned potential PET-MAD and D3 (91 atoms): 131 s on 16 vCPUs (Intel Xeon).", "r²SCAN+rVV10 relaxation of a slab in our DFT code, 5 runs (35 to 91 atoms): 25 to 155 s each on 16 vCPUs (AMD EPYC).", "r²SCAN+rVV10 single point of a slab in our DFT code, 5 runs (35 to 91 atoms): 13 to 309 s each on 16 vCPUs (AMD EPYC, Intel Xeon)."]}